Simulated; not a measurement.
{"formula": "Eu5Rh2", "space_group": "C2/c", "property": "relaxed structure and formation energy", "method": {"name": "r²SCAN", "program": "dft", "known_error": "On alloys and other crystals with few anions or none in our tests, it missed measured formation enthalpies by 0.05 eV per atom and volumes by 1.5% on average. Its competing phases and elements may have used any of our builds. Put on one zero, their energies agreed within 0.13 meV per atom in nine of ten, but about one magnetic run in fifty ended in another state."}, "notes": ["A learned potential took the relaxation's first steps, and DFT finished it. No distortion of lower symmetry was looked for, except any that an order of spins or orbitals brings, so the crystal may be unstable against one.", "The hull is built from a list of measured and predicted phases of these elements, in the same method. Most of those were relaxed by a learned potential and then loosely by DFT, which in a few left the potential's cell as it was.", "In our tests the cohesive energies of 22 transition metals missed by 0.4 eV per atom on average, and a compound carries its elements' errors in proportion.", "The states at the Fermi level are averaged over about 0.1 eV.", "A label such as Eu1 counts that element's sites, in the structure's order.", "The formation energy is relative to distorted bcc Eu (antiferromagnetic in r²SCAN) and fcc Rh.", "Our list of phases has no other structure of this formula, so none was compared.", "r²SCAN puts Eu's filled 4f levels too high, which narrows the gap of a compound of divalent Eu or closes it, and its volume can be 5% too small.", "r²SCAN can choose the wrong magnetic order in a metal."], "values": {"formation_energy_eV_per_atom": -0.373, "energy_above_hull_meV_per_atom": 0, "cohesive_energy_eV_per_atom": 3.49, "band_gap_eV": 0.0, "states_at_fermi_level_per_eV_per_atom": 0.87, "unenhanced_sommerfeld_coefficient_mJ_per_K2_per_mol_of_atoms": 2.05, "density_g_per_cm3": 7.78, "volume_Å3_per_atom": 29.46, "magnetic_order": "ferromagnetic", "kind_of_order_is_decided_in_this_method": true, "net_moment_μB_per_formula_unit": 36.11, "dimensions_of_bonding": 3, "is_polar": false, "nearest_neighbours_Å": {"Eu–Rh": 2.88}, "neighbours": {"Eu1": "4 Rh (2 at 3.03 and 2 at 3.06 Å) and 6 Eu (2 at 3.53, 2 at 3.60 and 2 at 3.72 Å)", "Eu2": "3 Rh (1 at 2.88, 1 at 2.92 and 1 at 3.51 Å, the nearest two 137° apart) and 7 Eu at 3.60 to 3.87 Å", "Eu3": "3 Rh (1 at 2.94, 1 at 3.06 and 1 at 3.17 Å) and 10 Eu at 3.53 to 4.03 Å", "Rh": "8 Eu at 2.88 to 3.51 Å"}, "lowest_mixture_of_other_formulas": [{"formula": "Eu7Rh3", "space_group": "P6_3mc", "share_of_atoms": 0.714, "formation_energy_eV_per_atom": -0.366, "structure_is_by_analogy": true}, {"formula": "Eu3Rh", "space_group": "Pnma", "share_of_atoms": 0.286, "formation_energy_eV_per_atom": -0.329, "structure_is_from": "the Materials Project"}], "energy_above_that_mixture_meV_per_atom": -18}, "structure": {"cell": {"a": 16.431, "b": 6.641, "c": 7.616, "beta": 96.94}, "sites": [["Eu", "4e", 0, 0.0757, 0.25], ["Eu", "8f", 0.0908, 0.3892, 0.918], ["Eu", "8f", 0.2165, 0.0811, 0.3181], ["Rh", "8f", 0.1106, 0.2123, 0.5805]], "relaxed_in": "r²SCAN", "before_relaxation": {"source": "a calculated one from the Open Quantum Materials Database", "space_group": "C2/c", "cell": {"a": 16.164, "b": 6.632, "c": 7.635, "beta": 96.55}, "sites": [["Eu", "4e", 0, 0.069, 0.25], ["Eu", "8f", 0.0876, 0.3847, 0.9189], ["Eu", "8f", 0.2167, 0.0783, 0.3231], ["Rh", "8f", 0.1102, 0.2201, 0.5796]]}}, "notes_on_the_results": {"notes": ["The relaxed crystal is itself among the listed phases, one built by analogy with a form of Gd₅Rh₂."]}, "run_times": {"relaxation_and_ground_state": ["r²SCAN single point (14 atoms, 30 k-points, spin-polarised): 30 s on 4 vCPUs (Intel Xeon 6975P-C).", "r²SCAN single point (14 atoms, 240 k-points, spin-polarised): 59 s on 16 vCPUs (AMD EPYC).", "r²SCAN relaxation (14 atoms, 100 k-points, spin-polarised, 4 steps): 44 s on 16 vCPUs (AMD EPYC).", "r²SCAN single point, 20 runs (spin-polarised): from 23 s (14 atoms, 120 k-points, light settings) to 84 s (28 atoms, 120 k-points) on 16 vCPUs, summing to 13 min.", "r²SCAN relaxation (28 atoms, 50 k-points, spin-polarised, 4 steps): 80 s on 16 vCPUs (AMD EPYC).", "r²SCAN single point with band energies (14 atoms, 240 k-points, bands at 172 k-points, spin-polarised): 1.8 min on 16 vCPUs (AMD EPYC).", "Together these used 4.8 vCPU-hours."]}}